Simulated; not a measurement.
{"formula": "SrLa2YCo", "space_group": "P4/mmm", "property": "electric field gradients and quadrupole couplings", "method": {"name": "r²SCAN", "program": "dft", "known_error": "In our tests on 74 crystals, 83 quadrupole couplings of various elements lay typically 10% from the measured ones, and within 25% four times in five, though small ones can be far off."}, "notes": ["The gradients are for atoms at rest. Vzz is the tensor's principal value of largest size. A coupling is the size of eQVzz/h, for the isotope's tabulated quadrupole moment Q (Stone, IAEA, INDC(NDS)-0833, 2021).", "The remaining notes are on the crystal's structure and ground state.", "r²SCAN puts the magnetic metals Cr, Fe and Co too low in energy beside many of their compounds, so one that has been made can seem unstable, most of all where that element is among its competing phases."], "caution": "Some of these results are doubtful; see the notes after them.", "values": {"sites": {"Sr": {"Vzz_1e21_V_per_m2": 0.7, "asymmetry": 0.0, "isotope": "87Sr", "quadrupole_coupling_size_MHz": 5.17, "highest_NQR_line_MHz": 0.861}, "La": {"Vzz_1e21_V_per_m2": -3.84, "asymmetry": 0.69, "isotope": "139La", "quadrupole_coupling_size_MHz": 19.1, "highest_NQR_line_MHz": 3.9}, "Y": {"Vzz_1e21_V_per_m2": -16.0, "asymmetry": 0.0}, "Co": {"Vzz_1e21_V_per_m2": -7.21, "asymmetry": 0.0, "Vzz_axis": "along c (towards a neighbouring Y)", "isotope": "59Co", "quadrupole_coupling_size_MHz": 73.2, "highest_NQR_line_MHz": 15.7}}}, "structure": {"cell": {"a": 5.471, "c": 5.735}, "sites": [["Sr", "1a", 0, 0, 0], ["La", "2e", 0, 0.5, 0.5], ["Y", "1c", 0.5, 0.5, 0], ["Co", "1d", 0.5, 0.5, 0.5]], "relaxed_in": "r²SCAN", "starting_structure": "a calculated one from the Alexandria database"}, "ground_state": {"method": "r²SCAN", "program": "dft", "energy_above_hull_meV_per_atom": 101, "magnetic_order": "none"}, "notes_on_the_results": {"notes": ["By Löwdin's projections, Co's d orbitals hold 7.98 electrons, and dxy + dx²−y² − (dxz + dyz)/2 − dz² is −0.01, with z along the axis of Vzz. These counts move charge from anions to cations, so they compare only between sites with like neighbours, and to about 0.03 electron. A positive imbalance makes Vzz more positive, but uneven p orbitals, which aren't counted, often outweigh it.", "At Sr, La and Y, a coarser mesh of k-points may change the gradient by up to a quarter, or by 0.04 × 10²¹ V/m² where it is small."]}, "run_times": {"this_property": ["r²SCAN single point with electric field gradients, 2 runs (5 atoms): 33 s (1,134 k-points) and 56 s (2,268 k-points) on 4 vCPUs (Intel Xeon).", "r²SCAN single point (5 atoms, 500 k-points): 21 s on 4 vCPUs (Intel Xeon).", "Together these used 7.3 vCPU-minutes."]}}